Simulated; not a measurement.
{"formula": "SrGeO4H2", "space_group": "I-42d", "property": "electronic permittivity and Born charges", "method": {"name": "HSE06 perturbation theory, with the ions held, on the structure from r²SCAN", "program": "dft", "known_error": "In our tests of HSE06 on 19 crystals without moments, the electronic permittivity was typically 2% from the measured one, and at worst 35% too low, but no tested crystal was molecular or hydrogen-bonded."}, "notes": ["The indices and the reflectance, at normal incidence, hold well below the gap and above the vibrations, and the polarisability is by Clausius and Mossotti's relation. A single permittivity is a mean over directions, and the single index and the reflectance follow from the mean electronic permittivity. The principal indices are listed lowest first, and the birefringence is their spread.", "Tensors have x along a and y in the plane of a and b, and a Born tensor is that of the atom at its site's listed position, with a row for each direction of the field.", "The remaining notes are on the crystal's structure and ground state.", "A real form can lie above another if it is made at high pressure or temperature. DFT can also misrank two forms, as r²SCAN puts rutile above anatase, and hcp Co above bcc.", "The gap in r²SCAN is typically 20 to 30% too narrow, by our tests."], "caution": "Some of these results are doubtful; see the notes after them.", "structure": {"cell": {"a": 7.329, "c": 6.723}, "sites": [["Sr", "4a", 0, 0, 0], ["Ge", "4b", 0, 0, 0.5], ["O", "16e", 0.0871, 0.172, 0.3438], ["H", "8d", 0.6747, 0.25, 0.125]], "relaxed_in": "r²SCAN", "starting_structure": "a calculated one from the Materials Project"}, "values": {"electronic_permittivity": 2.84, "refractive_index": 1.69, "principal_refractive_indices": [1.659, 1.698, 1.698], "birefringence": 0.04, "reflectance_below_the_gap": 0.065, "electronic_polarisability_Å3_per_formula_unit": 8.19, "electronic_permittivity_tensor": [[2.88, 0, 0], [0, 2.88, 0], [0, 0, 2.75]], "born_charges_e": [{"site": "Sr", "mean": 2.5, "tensor": [[2.43, -0.03, 0], [0.03, 2.43, 0], [0, 0, 2.64]]}, {"site": "Ge", "mean": 2.97, "tensor": [[2.96, 0.21, 0], [-0.21, 2.96, 0], [0, 0, 3.01]]}, {"site": "O", "mean": -1.88, "tensor": [[-2.38, -0.25, -0.01], [-0.1, -1.76, 0.29], [0.14, 0.28, -1.51]]}, {"site": "H", "mean": 1.02, "tensor": [[0.22, 0, 0], [0, 2.65, 0.36], [0, -0.05, 0.19]]}]}, "ground_state": {"method": "r²SCAN", "program": "dft", "energy_above_hull_meV_per_atom": 16, "magnetic_order": "none"}, "notes_on_the_results": {"notes": ["The structure's stability wasn't tested in HSE06. In r²SCAN a vibration at Γ is imaginary, at 791i cm⁻¹.", "The remaining notes are on the crystal's structure and ground state.", "The crystal lies 16 meV per atom above another structure of this formula, one from our own calculations in space group Cc."]}, "run_times": {"this_property": ["HSE06 single point (16 atoms, 3×3×3 k-mesh): 12 s on 16 vCPUs (AMD EPYC).", "HSE06 DFPT permittivity and Born charges with their ground state (16 atoms, 3×3×3 k-mesh, further k-points of its own for the field's response): 34 s on 16 vCPUs (AMD EPYC).", "Together these used 12 vCPU-minutes."]}}